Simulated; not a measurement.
{"step": "a step that breaks S10–H184 and Si71–Si75 and forms Si71–O112 and Si75–H184, which the search gave in place of Si–Si + a free H atom → Si• + H–Si, or a bridge of H", "site": "a vacancy of O", "place": "2.5 Å into the amorphous SiO₂ from interface 1, monolayer MoS₂ under amorphous SiO₂", "stack": "amorphous SiO₂ on monolayer MoS₂", "model": "The clean cell has 183 atoms and is 12.7 × 11.0 Å in the plane. It repeats 6 Å of monolayer MoS₂ and 16 Å of amorphous SiO₂, with no vacuum. The periodic stack alternates unstrained monolayer MoS₂ with amorphous SiO₂, whose outermost O atoms are 14 Å apart, across van der Waals gaps. The oxide's faces have 2.9 hydroxyl groups per nm². The oxide was melted and quenched alone, between flat walls, on the learned potential NEP89, and then annealed on the learned potential PET-MAD, while a restraint kept the film from polarising along the normal. This one was chosen from 8 that r²SCAN+rVV10 relaxed, by their energies, gaps, built-in fields and odd coordinations. r²SCAN+rVV10 aged it by keeping whichever of 84 local disturbances lowered it, and relaxed its atoms and its period. It is one model of many possible local structures.", "method": "Plane-wave PAW DFT in our DFT code, with waves that fade out about a cutoff of 510 eV and end at 561, the one k-point (¼, ¼, ¼) and 0.01 eV of Gaussian smearing. A model of springs sketched routes for this step, with its possible partners and the sides from which they meet. PET-MAD and another learned potential followed those, and proposed 6 routes. The meta-GGA r²SCAN took a single point at each one's top, and relaxed the ends of each, with all atoms free in a fixed lattice. It ran a climbing-image nudged elastic band of five inner images on 1 of them. The values in the screened hybrid HSE06, the double range-separated hybrid HISS, the long-range corrected hybrid LC-ωPBE and the GGA RPBE are single points on r²SCAN's structures. In this stack r²SCAN has rVV10 and HSE06 has D3(BJ), and the others have no dispersion. The periodic images of each stage's fitted dipole are removed by this study's own model of layered dielectrics. In the model that corrects for periodic images, the sheet has its bulk crystal's permittivities over one layer's spacing, and a further 0.6 Å of vacuum, with smoothed edges, parts it from the insulator on each side. That width was fitted to the far atoms' potentials in 58 charged states of such stacks with glasses, and in five with h-BN. Every functional's start, top and end were solved with a search for lower electronic states. This is one step at one site of one model, and another mechanism can be lower. The energies have no vibrations, tunnelling or temperature.", "known_errors": "Against 10 measured activation energies of H₂'s reaction with dangling bonds and of the H's loss, with zero-point terms, HSE06 was 0.35 eV off on average (16% of their size). That missed our marks, but beat predicting no change between like cases. The others' mean misses were: HISS 0.36 eV (17%), r²SCAN 0.39 eV (18%). At the Si and Ge of a channel, its barriers counted from H₂ in the gas were on average 0.33 eV too low (21%), and its energies to free an H atom 0.48 eV too high (18%). Some of the measured barriers count from H₂ dissolved in the oxide, which could move that first error by 0.1 eV (6%) either way. Those are all in Si, SiGe, SiC or SiO₂, and no other material's, passivant's or step's energy was checked. In 162 cases drawn at random, a wider search from another seed found a top over 0.1 eV lower in r²SCAN for 11, by up to 1.05 eV (65% of its barrier). In 124 cases, VASP's r²SCAN barrier on the same structures differed by 0.01 eV on average (0.9%). A site alone was relaxed once from the clean stack's structure, with no search for lower forms. ", "notes": ["The path was begun for the named step, so a more direct one between these ends can be much lower.", "In r²SCAN the step between the relaxed ends differs from its name, as H184 starts bonded to S10 and Si71–O112 also forms.", "In r²SCAN the start reacted as it relaxed, so it was relaxed again with Si75–H184 held apart, at about a learned potential's distance. It is no minimum, and energies that count from it depend on that distance.", "In r²SCAN an atom over 5 Å away moves by over 0.4 Å between the ends, so the energies may include a change in the stack itself.", "In r²SCAN the path from the start has to climb at least 0.64 eV out of a well past the top, which is more than its barrier. So no rate is given that way.", "In r²SCAN the path passes a well of at least 0.64 eV, so it is more than one step, and only one of its tops was climbed.", "In r²SCAN the path dips at least 0.64 eV under its end on that side of the top, so the barrier from that dip is higher.", "HSE06 gave no path of its own. Its start had the H atom bonded to the stack, and not free. The hybrids' values are single points on r²SCAN's path.", "In HSE06, HISS and LC-ωPBE the start has spin or a change of bonds elsewhere in the stack. Its energy then depends on this thin cell, so no barrier or reaction energy uses it.", "In HSE06, HISS, r²SCAN and RPBE the end has an electron in the stack's own bands, or on atoms further from the site. Its energy then may depend on this thin cell, so no barrier or reaction energy uses it.", "In LC-ωPBE the end has spin or a change of bonds elsewhere in the stack. Its energy then depends on this thin cell, so no barrier or reaction energy uses it."], "conventions": "The reaction energy is the end's less the start's. Each is this route's own local minimum, with the reactants or the products side by side, and their lowest form can lie well under it. Atoms keep their numbers in the clean stack, but for added ones and the site's own H, which follow those, and z runs across the layers. Each near atom is given in one periodic image, so a bond may cross the cell's edge. An IAO charge is an atom's charge in our DFT code's intrinsic atomic orbitals.", "bonds_in_r²SCAN": {"broken": ["S10–H184", "Si71–Si75"], "formed": ["Si71–O112", "Si75–H184"]}, "barrier_eV": {"r²SCAN": 0.31, "RPBE": 0.31}, "eV over the neutral site alone and a free H atom": {"start": {"r²SCAN": -0.63, "RPBE": -0.27}, "top": {"HSE06": -0.14, "HISS": 0.17, "LC-ωPBE": 0.31, "r²SCAN": -0.32, "RPBE": 0.04}}, "paths": {"r²SCAN": {"distance_along_it_angstrom": [0.0, 1.35, 3.94, 6.03, 8.34, 10.48, 12.73], "uncorrected_energy_eV": [0.0, 0.31, -1.29, -1.42, -1.49, -1.42, -0.85], "lengths_angstrom": {"S10–H184": [1.39, 1.75, 2.84, 3.17, 3.43, 3.25, 3.12], "Si71–Si75": [2.36, 2.42, 3.41, 3.62, 3.75, 3.66, 4.35], "Si71–O112": [3.7, 3.75, 3.72, 3.74, 3.77, 3.69, 1.83], "Si75–H184": [2.57, 1.98, 1.48, 1.47, 1.46, 1.47, 1.47]}}}, "hydrogen's_vibrations_in_r²SCAN": {"moving_atoms_with_all_others_held": ["H184"], "harmonic_modes_per_cm": {"start": [532, 637, 2119], "top": ["771i", 657, 722], "end": [813, 847, 2258]}, "zero_point_energy_to_add_eV": {"barrier": {"H": -0.118, "D": -0.084}, "reverse_barrier": {"H": -0.157, "D": -0.111}, "reaction_energy": {"H": 0.039, "D": 0.028}}}, "electrons_in_HSE06": {"gap of monolayer MoS₂, eV": 2.12, "start": {"iao_charges": {"H184": 0.07, "Si71": 1.37, "Si75": 1.34}, "hirshfeld_spins": {"Mo20": 0.67, "S10": 0.12}}, "top": {"iao_charges": {"H184": -0.05, "Si71": 1.39, "Si75": 1.29}, "hirshfeld_spins": {"Mo20": 0.25, "H184": 0.23, "S10": 0.13, "Si75": 0.1}, "localised orbitals over the valence edge of monolayer MoS₂": [{"eV": 0.58, "spin": "up", "filling": 1.0, "largest_shares": {"H184": 0.22, "Mo20": 0.15, "S10": 0.13, "Si71": 0.08}}, {"eV": 1.92, "spin": "down", "filling": 0.0, "largest_shares": {"H184": 0.19, "Mo20": 0.14, "S10": 0.08, "Si71": 0.06}}]}, "end": {"iao_charges": {"H184": -0.17, "Si71": 1.83, "Si75": 1.53}, "hirshfeld_spins": {"Mo38": 0.09, "Mo26": 0.08, "Mo12": 0.08, "Mo20": 0.07}}}, "ends_in_r²SCAN": {"start": [{"atom": "H184", "bonds_angstrom": {"S10": 1.393}}, {"atom": "Si71", "bonds_angstrom": {"O106": 1.618, "O136": 1.647, "O141": 1.662, "Si75": 2.359}, "bond_angles_degrees": [87.5, 101.0, 107.5, 107.8, 110.6, 138.1]}, {"atom": "Si75", "bonds_angstrom": {"O163": 1.624, "O124": 1.635, "O98": 1.656, "Si71": 2.359}, "bond_angles_degrees": [86.8, 104.5, 107.5, 109.0, 113.5, 130.3]}], "end": [{"atom": "H184", "bonds_angstrom": {"Si75": 1.468}}, {"atom": "Si71", "bonds_angstrom": {"O106": 1.584, "O136": 1.588, "O141": 1.61, "O112": 1.834}, "bond_angles_degrees": [100.5, 103.3, 107.5, 112.2, 114.4, 116.9]}, {"atom": "Si75", "bonds_angstrom": {"H184": 1.468, "O163": 1.615, "O124": 1.624, "O98": 1.658}, "bond_angles_degrees": [102.3, 104.8, 107.6, 111.0, 114.6, 115.3]}]}, "near_atoms_in_r²SCAN_angstrom": {"start": {"H184": [-0.2, 0.08, -0.57], "S10": [0.66, -0.43, -1.54], "Si75": [-1.06, -0.19, 1.84], "O163": [-1.26, -1.46, 0.85], "O124": [-1.85, 1.15, 1.34], "S13": [-0.85, 2.28, -1.69], "S4": [-2.46, -0.48, -1.72], "Si71": [1.04, -0.42, 2.88], "H178": [-2.12, -1.88, 0.76], "Mo23": [0.75, 1.35, -3.21], "Mo9": [-0.84, -1.4, -3.22], "O106": [2.59, -0.63, 2.44], "S24": [2.36, 2.25, -1.67], "O98": [-1.72, -0.55, 3.31], "S2": [-0.83, -3.25, -1.69], "O141": [0.5, -1.87, 3.49], "Si60": [-2.18, 2.45, 2.28], "O136": [0.93, 0.7, 4.08], "O156": [-1.08, 2.37, 3.47], "Si53": [-0.99, -1.75, 4.14], "Si56": [0.2, 2.11, 4.41], "Si67": [4.06, -0.97, 3.06], "O132": [-0.73, -1.33, 5.69], "O134": [3.94, -1.27, 4.65], "O112": [1.93, -1.62, 6.26], "Si78": [0.42, -2.11, 6.53], "Si74": [3.3, -2.28, 5.73]}, "top, those over 0.1 Å from the start": {"H184": [0.0, 0.0, 0.0], "Si75": [-1.07, -0.24, 1.65], "O163": [-1.48, -1.6, 0.86], "H178": [-2.16, -2.18, 1.23], "S24": [2.32, 2.27, -1.56], "O98": [-1.65, -0.52, 3.22], "O136": [0.93, 0.71, 3.96]}, "end, those over 0.1 Å from the start": {"H184": [-1.08, -1.13, 0.79], "S10": [0.71, -0.35, -1.65], "Si75": [-2.22, -0.59, 1.53], "O163": [-3.59, -1.42, 1.36], "O124": [-2.35, 1.02, 1.31], "S13": [-0.88, 2.4, -1.64], "S4": [-2.47, -0.35, -1.67], "Si71": [1.44, -0.94, 3.87], "H178": [-3.8, -1.85, 0.52], "Mo23": [0.71, 1.48, -3.2], "Mo9": [-0.88, -1.27, -3.2], "O106": [2.76, -0.97, 3.01], "S24": [2.29, 2.39, -1.64], "O98": [-1.86, -0.69, 3.15], "S2": [-0.88, -3.1, -1.64], "O141": [0.36, -2.03, 3.37], "Si60": [-2.35, 2.28, 2.3], "O136": [0.82, 0.49, 4.2], "O156": [-1.18, 2.09, 3.42], "Si53": [-1.17, -1.87, 3.96], "Si56": [0.07, 1.93, 4.39], "Si67": [4.38, -1.16, 3.26], "O132": [-0.82, -1.49, 5.53], "O134": [4.4, -1.51, 4.86], "O112": [1.84, -1.62, 5.53], "Si78": [0.38, -2.24, 6.29], "Si74": [3.37, -2.46, 5.62]}}, "other_routes_in_r²SCAN": ["Its start had the H atom bonded to the stack, and not free.", "Its start had the H atom bonded to the stack, and not free.", "Its start had the H atom bonded to the stack, and not free.", "Its start had the H atom bonded to the stack, and not free.", "Its start had the H atom bonded to the stack, and not free."], "run_times": ["r²SCAN relaxation in our DFT code (183 atoms): 63 s on 16 vCPUs (AMD EPYC).", "r²SCAN single point with a search for lower states in our DFT code, 2 runs (182 to 183 atoms): 199 to 249 s each on 16 vCPUs (AMD EPYC, AMD EPYC 9R45).", "sketches of the reaction's routes from a model of springs, 2 runs: 5 to 6 s each on 2 vCPUs (Intel Xeon).", "searches for saddles and their ends with a learned potential, and not DFT, 2 runs (183 atoms): 61 to 67 s each on one shared H100.", "r²SCAN single point in our DFT code, 11 runs (183 atoms): 48 to 240 s each on 16 vCPUs (AMD EPYC, Intel Xeon, Intel Xeon 6975P-C, Intel Xeon Platinum 8259CL, Intel Xeon Platinum 8488C).", "r²SCAN relaxation of a reaction's end in our DFT code, 28 runs (182 to 183 atoms): 246 to 1,560 s each on 16 vCPUs (AMD EPYC, AMD EPYC 9755, Intel Xeon, Intel Xeon 6975P-C, Intel Xeon Platinum 8259CL).", "search of the reaction's routes with the learned potential PET-MAD, 2 runs (183 atoms): 670 to 882 s each on 16 vCPUs (AMD EPYC, Intel Xeon).", "r²SCAN elastic band in our DFT code, 2 runs (183 atoms): 4,755 to 9,903 s each on 16 vCPUs (Intel Xeon).", "r²SCAN relaxation of a reaction's end in our DFT code (183 atoms): 17 s on one H100.", "r²SCAN single point with a search for lower states in our DFT code, 3 runs (183 atoms): 14 to 26 s each on one H100.", "HSE06 relaxation in our DFT code (183 atoms): 453 s on 16 vCPUs (AMD EPYC).", "HSE06 single point with a search for lower states in our DFT code (183 atoms): 909 s on 16 vCPUs (AMD EPYC).", "HSE06 relaxation of a reaction's end in our DFT code, 2 runs (183 atoms): 30 to 40 s each on one H100.", "HSE06 single point with a search for lower states in our DFT code, 5 runs (182 to 183 atoms): 35 to 77 s each on one H100.", "HISS single point with a search for lower states in our DFT code, 5 runs (182 to 183 atoms): 56 to 209 s each on one H100.", "RPBE single point with a search for lower states in our DFT code, 3 runs (183 atoms): 12 to 19 s each on one H100.", "RPBE single point with a search for lower states in our DFT code, 2 runs (182 to 183 atoms): 52 to 78 s each on 16 vCPUs (AMD EPYC, AMD EPYC 9R45).", "LC-ωPBE single point with a search for lower states in our DFT code, 5 runs (182 to 183 atoms): 94 to 270 s each on one H100.", "r²SCAN displacements of hydrogen in our DFT code, 3 runs (183 atoms): 231 to 633 s each on 16 vCPUs (AMD EPYC, Intel Xeon)."]}